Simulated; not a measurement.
{"formula": "C20H40N4P2", "space_group": "P-1", "property": "effective masses", "method": {"name": "r²SCAN+rVV10 without spin–orbit coupling or phonons, as the bare bands' conductivity masses, averaged over each edge's carriers at 300 K", "program": "The DFT code and BoltzTraP2 26.3.1"}, "notes": ["A carrier's mass is the harmonic mean over directions.", "The distance to the next band is the least at one k-point, among the states within 0.1 eV of the edge.", "Values are capped at 50 mₑ. A heavier mass is only rough, and the interpolation's noise can make it far too light.", "Coordinates of k are in the reciprocal axes of the conventional cell.", "The remaining notes are on the crystal's structure and ground state.", "In a crystal of molecules, the gap in r²SCAN+rVV10 was typically 35 to 45% narrower than by G₀W₀ in our tests."], "caution": "Some of these results are doubtful; see the notes after them.", "values": {"electron_mass_mₑ": 4.7, "electron_masses_by_direction_mₑ": {"at 21° from [1−11]": 2.7, "at 32° from [10−1]": 6.1, "at 4° from [111]": 10}, "electron_density_of_states_mass_mₑ": 5.7, "effective_density_of_conduction_states_at_300_K_per_cm3": 3.4e+20, "conduction_bottom_at": "zone-boundary point k = (0.5, 0, 0.5)", "distance_to_the_next_conduction_band_eV": 0.06, "hole_mass_mₑ": 5.7, "hole_masses_by_direction_mₑ": {"along [1−10]": 2.5, "at 25° from [110]": 8.1, "normal to the ab plane": "over 50"}, "hole_density_of_states_mass_mₑ": 6.0, "effective_density_of_valence_states_at_300_K_per_cm3": 3.7e+20, "valence_top_at": "zone-boundary point k = (0, 0.5, 0.5)", "distance_to_the_next_valence_band_eV": 0.73}, "structure": {"cell": {"a": 6.145, "b": 9.635, "c": 10.141, "alpha": 74.23, "beta": 73.42, "gamma": 87.35}, "sites": [["C", "2i", -0.0091, 0.0716, 0.2616], ["C", "2i", 0.0907, 0.336, 0.1517], ["C", "2i", 0.1729, 0.1899, 0.2223], ["C", "2i", 0.2, 0.6145, 0.3633], ["C", "2i", 0.2302, 0.1981, 0.3571], ["C", "2i", 0.3069, 0.7309, 0.0576], ["C", "2i", 0.3901, 0.419, 0.751], ["C", "2i", 0.4209, 0.7619, 0.9181], ["C", "2i", 0.4289, 0.6919, 0.2782], ["C", "2i", 0.5047, 0.2164, 0.6373], ["H", "2i", 0.0546, 0.6303, 0.7737], ["H", "2i", 0.0554, 0.9371, 0.8323], ["H", "2i", 0.0395, 0.3299, 0.0588], ["H", "2i", 0.0517, 0.9674, 0.3103], ["H", "2i", 0.0749, 0.2128, 0.4366], ["H", "2i", 0.0638, 0.6916, 0.3709], ["H", "2i", 0.1622, 0.9044, 0.6623], ["H", "2i", 0.1583, 0.5344, 0.3154], ["H", "2i", 0.1474, 0.6701, 0.106], ["H", "2i", 0.2268, 0.4186, 0.1159], ["H", "2i", 0.2051, 0.5577, 0.4713], ["H", "2i", 0.2224, 0.3654, 0.8008], ["H", "2i", 0.3074, 0.0991, 0.4028], ["H", "2i", 0.346, 0.2892, 0.3359], ["H", "2i", 0.3451, 0.1558, 0.6977], ["H", "2i", 0.3663, 0.7291, 0.8386], ["H", "2i", 0.3855, 0.4986, 0.6518], ["H", "2i", 0.3643, 0.8607, 0.3872], ["H", "2i", 0.4251, 0.4755, 0.8232], ["H", "2i", 0.4826, 0.2856, 0.5373], ["P", "2i", 0.3794, 0.0896, 0.9767], ["N", "2i", 0.3808, 0.1511, 0.123], ["N", "2i", 0.405, 0.7893, 0.1417]], "relaxed_in": "r²SCAN+rVV10", "starting_structure": "a measured one from the Crystallography Open Database"}, "ground_state": {"method": "r²SCAN+rVV10", "program": "dft", "energy_above_hull_meV_per_atom": 126, "magnetic_order": "none"}, "notes_on_the_results": {"notes": ["Holes, whose edge lies at the zone-boundary point k = (0, 0.5, 0.5): 2.51 mₑ along [1−10], 8.06 at 25° from [110] and 300 normal to the ab plane, with a harmonic mean of 5.70. Their density-of-states mass, with all bands and valleys, is 6.04 mₑ. At the edge's own wavevector, the next band lies 0.88 eV lower. Among the states within 0.1 eV of the edge, that vertical distance falls to about 0.73 eV.", "HSE06 puts the conduction bottom at zone-boundary point k = (0, 0.5, 0), so the electrons' masses may differ from these.", "HSE06 puts the valence top at zone-boundary point k = (0, 0.5, 0), so the holes' masses may differ from these.", "The remaining notes are on the crystal's structure and ground state.", "Its volume ends 6% smaller than in the measured structure from which it began. The calculation leaves out thermal and zero-point expansion."], "on_the_method": {"known_error": "We have no test on crystals of molecules or on bands as narrow as its electrons' and holes', whose masses depend strongly on the functional, and whose real carriers often hop as small polarons."}}, "run_times": {"this_property": ["r²SCAN+rVV10 single point with band energies, 5 runs (66 atoms, 16 k-points): from 16 s (bands at 58 k-points) to 42 s (bands at 320 k-points) on 16 vCPUs (AMD EPYC), summing to 2.6 min.", "BoltzTraP2, band interpolation and Boltzmann transport (66 atoms, 4 bands, 451 irreducible k-points): 5 s on 4 vCPUs (AMD EPYC).", "Together these used 42 vCPU-minutes."]}}